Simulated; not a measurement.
{"formula": "Rb3AuGe4", "space_group": "Pmmn", "property": "lattice thermal conductivity", "of": {"temperature_K": 300}, "method": {"name": "the phonons' Boltzmann equation with three-phonon, four-phonon and isotope scattering, and wave-like tunnelling between branches, on forces from r²SCAN", "program": "The DFT code, phono3py 4.13 and FourPhonon 1.3, with our own scripts for the force constants", "known_error": "In our test of r²SCAN near 300 K on 7 crystals with such strongly damped phonons, it was typically a factor of 1.4 from the measured value, and mostly too low."}, "notes": ["The conductivity is a mean over directions, for the perfect lattice as it is at 0 K, whether or not that survives to this temperature.", "The force constants were fitted to the forces in 86 randomly displaced supercells, with Born charges found by perturbation theory with r²SCAN.", "The strongest bonds set the cubic forces' share, which says little of a loosely held atom.", "The carriers' medians are weighted by the heat that each mode carries, and that of the free path needn't be the product of the other two. These medians follow whichever modes still carry the heat, so more scattering can raise them.", "The carriers' speed along a direction is only its part that way, and the figures that name no direction are of the mean.", "Branches are counted from the lowest at each wavevector.", "The phonons' mesh has 495 wavevectors, and a listed mode's share of the heat is that of all its equivalent wavevectors together. The modes nearest Γ also stand for the longer waves that the mesh misses, so their shares, and those of the lowest frequencies, depend on the mesh. The four-phonon rates are sampled at random, so the lifetime and share of a mode that is scattered mostly that way can be far off.", "Tunnelling between branches is in the conductivity, and is left out of the shares of the heat and of the medians.", "An element's sites are numbered in the order in which the structure lists them.", "Wavevectors q are in the reciprocal axes of the conventional cell.", "The values leave out spin–orbit coupling.", "The remaining notes are on the crystal's structure and ground state.", "In an intermetallic compound, boride, carbide or silicide of a transition metal, the gap in r²SCAN can be too wide as well as too narrow."], "caution": "Some of these results are doubtful; see the notes after them.", "values": {"conductivity_W_per_m_K": 0.54, "conductivity_by_axis_W_per_m_K": {"a": 0.43, "b": 0.36, "c": 0.82}, "isotopically_pure_conductivity_W_per_m_K": 0.54, "conductivity_in_100_nm_grains_W_per_m_K": 0.43, "conductivity_by_axis_within_one_100_nm_grain_W_per_m_K": {"a": 0.36, "b": 0.29, "c": 0.65}, "frequency_below_which_heat_is_carried_in_100_nm_grains_cm-1": {"50%": 25, "90%": 59}, "percent_of_heat_by_the_lowest_three_branches_in_100_nm_grains": 55, "lattice_thermal_diffusivity_mm2_per_s": 0.44, "isochoric_heat_capacity_MJ_per_m3_K": 1.21, "heat_carriers": {"median_free_path_nm": 15, "median_speed_km_per_s": 1.3, "median_lifetime_ps": 9.4, "percent_of_heat_capacity_that_carries_half_the_heat": 0.55}, "heat_carriers_along_the_best_direction": {"median_speed_km_per_s": 2.1, "median_lifetime_ps": 8.7, "percent_of_heat_capacity_that_carries_half_the_heat": 0.27}, "heat_carriers_along_the_worst_direction": {"median_speed_km_per_s": 0.95, "median_lifetime_ps": 14, "percent_of_heat_capacity_that_carries_half_the_heat": 0.21}, "frequency_below_which_heat_is_carried_cm-1": {"50%": 21, "90%": 54}, "percent_of_heat_by_frequency_cm-1": {"0 to 10": 12, "10 to 20": 28, "20 to 30": 29, "30 to 40": 12, "40 to 50": 7, "50 to 60": 5, "60 to 70": 2, "over 70": 5}, "percent_of_heat_by_branch": {"1": 14, "2": 21, "3": 29, "4": 5, "5": 6, "6": 4, "7 to 48": 21}, "modes_that_carry_the_most_heat": [{"branch": 3, "at": "q = (0, 0, 1/11)", "equivalent_wavevectors": 2, "frequency_cm-1": 20, "speed_km_per_s": 3.9, "lifetime_ps": 36, "percent_of_heat": 6.7}, {"branch": 3, "at": "q = (1/9, 0, 1/11)", "equivalent_wavevectors": 4, "frequency_cm-1": 21, "speed_km_per_s": 3.5, "lifetime_ps": 17, "percent_of_heat": 4.8}, {"branch": 3, "at": "q = (0, 1/5, 1/11)", "equivalent_wavevectors": 4, "frequency_cm-1": 21, "speed_km_per_s": 3.2, "lifetime_ps": 19, "percent_of_heat": 4.3}, {"branch": 3, "at": "q = (1/9, 0, 0)", "equivalent_wavevectors": 2, "frequency_cm-1": 14, "speed_km_per_s": 2.5, "lifetime_ps": 28, "percent_of_heat": 2.4}, {"branch": 2, "at": "q = (1/9, 1/5, 1/11)", "equivalent_wavevectors": 8, "frequency_cm-1": 17, "speed_km_per_s": 1.8, "lifetime_ps": 18, "percent_of_heat": 2.2}, {"branch": 3, "at": "q = (1/9, 1/5, 1/11)", "equivalent_wavevectors": 8, "frequency_cm-1": 23, "speed_km_per_s": 2.4, "lifetime_ps": 9.6, "percent_of_heat": 2.1}, {"branch": 2, "at": "q = (1/9, 0, 1/11)", "equivalent_wavevectors": 4, "frequency_cm-1": 14, "speed_km_per_s": 2.0, "lifetime_ps": 22, "percent_of_heat": 1.9}, {"branch": 1, "at": "q = (0, 1/5, 0)", "equivalent_wavevectors": 2, "frequency_cm-1": 7, "speed_km_per_s": 1.3, "lifetime_ps": 86, "percent_of_heat": 1.9}], "heat_capacity_weighted_anharmonic_linewidth_percent_of_frequency": 6.1, "that_linewidth_without_four_phonon_scattering_percent": 3.8, "cubic_forces_at_classical_thermal_displacements_percent_of_harmonic": 23, "four_phonon_percent_of_heat_carrying_phonons_scattering": 17, "tunnelling_percent_of_conductivity": 16}, "structure": {"origin_choice": 2, "cell": {"a": 6.943, "b": 12.505, "c": 6.136}, "sites": [["Rb", "2a", 0.25, 0.25, 0.0705], ["Rb", "4e", 0.25, 0.0149, 0.6661], ["Au", "2b", 0.25, 0.75, 0.8096], ["Ge", "4e", 0.25, 0.6404, 0.1724], ["Ge", "4f", 0.5543, 0.25, 0.5576]], "relaxed_in": "r²SCAN", "starting_structure": "a measured one from the Crystallography Open Database"}, "ground_state": {"method": "r²SCAN", "program": "dft", "energy_above_hull_meV_per_atom": 0, "magnetic_order": "none"}, "notes_on_the_results": {"notes": ["The conductivity would be 20% higher without four-phonon scattering, and unchanged in the relaxation-time approximation.", "Our own correction for the longest sound waves, which phono3py's mesh samples poorly, gives 13% of the conductivity.", "The grains' walls are taken to scatter every phonon. The conductivity in grains includes 0.09 W/(m K) of tunnelling, which was calculated again with the walls' scattering added to the modes' widths. The values by axis within one grain include tunnelling.", "Tunnelling isn't calculated again for the mean values without four-phonon scattering and with one isotope of each element, but is held at 0.09 W/(m K).", "By the fitted force constants, the lowest optical mode at Γ is 23 cm⁻¹, moving the atoms mostly along a, with 48% of its kinetic energy on Au, 33% on Ge (18% on Ge2 and 15% on Ge1) and 19% on Rb (18% on Rb1); and the lowest mode of the waves that double the cell, at q = (0, 0, 1/2), is 16 cm⁻¹, moving the atoms mostly along b, with 89% of its kinetic energy on Rb (67% on Rb1 and 23% on Rb2) and 11% on Ge. Under 40 cm⁻¹ the fit can be off by tens of cm⁻¹, and can hide a weak instability. A mode can be low because its atoms are heavy, so these shares needn't show which atom is held most loosely.", "At 300 K its phonons are strongly damped. Heat then also shifts their frequencies, which is left out, and can change the value by a third or more.", "A separate calculation of its harmonic spectrum, by frozen waves, found no imaginary mode at its own wavevectors."]}, "run_times": {"this_property": ["Drawing of randomly displaced supercells: 2 s on 4 vCPUs (AMD EPYC).", "r²SCAN single point, 90 runs: from 14 s (48 atoms, 6 k-points) to 58 s (80 atoms, 2×2×2 k-mesh) on 16 vCPUs (AMD EPYC), summing to 41 min.", "r²SCAN DFPT permittivity and Born charges with their ground state (16 atoms, 48 k-points, 168-point k-mesh for the density and further k-points of its own for the field's response): 2.6 min on 16 vCPUs (AMD EPYC).", "phono3py and FourPhonon, phonon Boltzmann transport with three-phonon scattering and randomly sampled four-phonon processes, after a fit of force constants to given forces (16 atoms, 495 three-phonon q-points): 2.9 min on 16 vCPUs (AMD EPYC).", "Together these used 13 vCPU-hours."]}}